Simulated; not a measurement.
{"formula": "Cs3Au3Bi2", "space_group": "R-3m", "property": "orbital make-up of the electronic states", "method": {"name": "r²SCAN+rVV10, with Löwdin's projections of the states", "program": "our DFT code", "known_error": "In our tests on 61 crystals, our DFT code and VASP agreed within 0.05 eV on a centre and 1 point on a share nine times in ten, but another choice of orbitals often changes a share by 10 to 60% of itself, and typically moves a centre by 0.1 eV, or by 0.3 for an early metal's d and 0.7 for a metal's p."}, "notes": ["Our DFT code projects the states on free atoms' orbitals, made orthogonal by Löwdin's method, and our own script averages over energy, so counts and shares are approximate.", "A shell's centre is the mean energy of the middle 80% of its filled states, over all its element's atoms, and its marks are the means around their 10% and 90% points. Its count includes its share of the bonds, so a formally empty shell has one too.", "Energies are from the valence-band top, and states are counted down to −12 eV, or −17 for Cs 5p, Bi 6s and Bi 6p. A shell may have gaps between its marks, so its centre is a mean and needn't be a level. Weight in a distant band can pull a mark far out, and the centre too.", "The shares of the highest filled and the lowest empty state are means over any states that are degenerate with them. Those within 0.3 eV can differ, since a flatter band nearby can outweigh that state.", "The empty d shell of Cs isn't projected on, so the other atoms' shares take in part of that weight.", "These states are calculated without spin–orbit coupling, which would split Au 5d, Bi 6p and Cs 5p.", "The remaining notes are on the crystal's structure and ground state.", "Without spin–orbit coupling, the gap in r²SCAN+rVV10 of a compound of Pb, Bi or Po can be far wider than the real one, as it is in PbTe and Bi₂Te₃.", "With spin–orbit coupling a gap in r²SCAN+rVV10 is usually too narrow, so it needn't be nearer the real one than the gap without."], "caution": "Some of these results are doubtful; see the notes after them.", "structure": {"cell": {"a": 6.72, "c": 22.559}, "sites": [["Cs", "3a", 0, 0, 0], ["Cs", "6c", 0, 0, 0.4195], ["Au", "9d", 0.5, 0, 0.5], ["Bi", "6c", 0, 0, 0.2526]], "relaxed_in": "r²SCAN+rVV10", "starting_structure": "a calculated one, made by putting other elements into a structure from the Materials Project or the Crystallography Open Database and relaxing it with the learned potential PET-OMat"}, "values": {"filled_shells": {"Cs 5p": {"electrons_per_atom": 6.0, "centre_eV": -9.4, "lower_mark_eV": -9.9, "upper_mark_eV": -8.9}, "Au 5d": {"electrons_per_atom": 9.8, "centre_eV": -3.34, "lower_mark_eV": -4.2, "upper_mark_eV": -2.4}, "Bi 6s": {"electrons_per_atom": 1.8, "centre_eV": -10.39, "lower_mark_eV": -11.0, "upper_mark_eV": -6.2}, "Bi 6p": {"electrons_per_atom": 4.1, "centre_eV": -1.59, "lower_mark_eV": -4.4, "upper_mark_eV": -0.3}}, "shares_within_0.3_eV_of_the_valence_band_top_percent": {"Bi 6p": 79, "Au 5d": 12, "the rest": 9}, "shares_within_0.3_eV_of_the_conduction_band_bottom_percent": {"Bi 6p": 9, "Bi 6s": 3, "Au 5d": 1, "the rest": 87}, "shares_of_the_highest_filled_state_percent": {"Bi 6p": 84, "Au 5d": 11, "the rest": 5}, "shares_of_the_lowest_empty_state_percent": {"Bi 6p": 12, "Bi 6s": 3, "the rest": 84}}, "ground_state": {"method": "r²SCAN+rVV10", "program": "our DFT code", "energy_above_hull_meV_per_atom": 0, "magnetic_order": "none"}, "notes_on_the_results": {"notes": ["The highest energy at which Cs 5p holds most of the states is −8.79 eV, and the next band begins 3.95 eV above that.", "The rest of the states lies in shells that aren't named, such as most elements' outer s, or in no orbital, as between the atoms. At the conduction-band bottom it is so large that the named shells are a poor description. Most metals' empty p shells aren't projected on, so their neighbours' counts and shares take in part of that weight."]}, "run_times": {"this_property": ["Our DFT code, r²SCAN+rVV10 single point with density of states (8 atoms, 5×5×5 k-mesh, 10×10×10 k-mesh for the density of states): 12 s on 16 vCPUs (AMD EPYC)."]}}